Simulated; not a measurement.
{"formula": "K2PbCoO4", "space_group": "I-4", "property": "refractive index and optical absorption", "method": {"name": "r²SCAN+U by independent particles, moved to HSE06's gap, without excitons, local fields, phonons or spin–orbit coupling", "program": "dft", "known_error": "We have no test on magnets, and in our tests on 54 other crystals with direct gaps over 1.2 eV, it missed the refractive index measured below the gap by 3% on average."}, "notes": ["HSE06 can hold up moments and open a false gap in a compound that is really a metal, as many with one d electron or a mixed valence are.", "The onsets share the error of HSE06's gap. In our tests on 44 magnetic insulators of 3d metals, HSE06 missed the measured gap, mostly an edge of absorption, by 0.7 eV on average, and was usually too wide.", "The remaining notes are on the crystal's structure and ground state.", "In our tests on oxides, the gap in r²SCAN with a U missed measured ones by 0.5 eV on average, and was about as often too wide as too narrow.", "r²SCAN+U can choose the wrong magnetic order, or give one to a crystal that really has none."], "caution": "Some of these results are doubtful; see the notes after them.", "values": {"refractive_index_at_long_wavelengths": 2.12, "electronic_permittivity": 4.49, "refractive_index_at_589_nm": 2.37, "refractive_index_at_589_nm_by_polarisation": {"across c": 2.51, "along c": 2.09}, "birefringence_at_long_wavelengths": 0.025, "birefringence_at_589_nm": 0.418, "abbe_number": null, "onset_of_direct_absorption_at_1_per_μm_eV": 1.36, "onset_above_band_gap_eV": 0.23, "onset_of_direct_absorption_at_10_per_μm_eV": 2.36, "direct_absorption_at_589_nm_per_μm": 6.3, "efficiency_of_an_ideal_solar_cell_0.5_μm_thick_by_direct_absorption_percent": 25.0}, "structure": {"cell": {"a": 6.033, "c": 7.433}, "sites": [["K", "2a", 0, 0, 0], ["K", "2c", 0, 0.5, 0.25], ["Pb", "2b", 0, 0, 0.5], ["Co", "2d", 0, 0.5, 0.75], ["O", "8g", 0.1611, 0.2518, 0.6433]], "relaxed_in": "r²SCAN+U (U = 2.3 eV on Co)", "starting_structure": "a calculated one from the Alexandria database"}, "ground_state": {"method": "r²SCAN+U", "program": "dft", "energy_above_hull_meV_per_atom": 56, "magnetic_order": "ferromagnetic"}, "notes_on_the_results": {"notes": ["Every transition is moved up by 0.81 eV, which makes the least direct gap 1.33 eV, as in HSE06. The band gap in HSE06 is 1.13 eV, and without a phonon or the flip of a spin nothing is absorbed between the two.", "The transition across r²SCAN+U's least direct gap, at Γ, is weak: its Kane energy 2|p|²/m is 0.70 eV, as a mean over polarisations (0.00 across c and 2.1 along c). The first transition at that point whose mean Kane energy is 1 eV or more lies 0.94 eV higher.", "Some polarisation reaches 1 per μm at 1.33 eV, and at 1.79 eV all of them do, a spread of 0.46 eV. By axis, it is first reached at 1.79 eV across c and 1.33 eV along c.", "Up to 8 eV, the mean ε₂, smoothed by 0.1 eV, has peaks of 3.6 at 2.6 eV, 2.9 at 4.3 eV and 3.1 at 6.9 eV.", "Light of 589 nm lies above the direct gap, so the index there is the real part of a complex one, which we haven't tested and which can change fast with the wavelength. The mean index rises by 0.1182 from 656 to 486 nm, for an Abbe number of 11.6, which doesn't count, since the crystal absorbs at or near those wavelengths.", "Sunlight (AM1.5G) offers 43.5 mA/cm² above the band gap of 1.13 eV, of which a film 500 nm thick on a mirror, with no reflection at its front, absorbs 32.9 by direct transitions. With only the radiative loss of a perfect absorber with that gap, a film's efficiency would be 25.0%. That is as uncertain as the absorption near the edge.", "The shift exceeds the gap that it corrects, so the strength of the absorption near the edge is uncertain. Where that absorption is strong, the index is uncertain too, even at long wavelengths. In a magnet one shift for all transitions is crude, and those within an ion's own shell, which colour many such crystals, are missing. If p, d or f levels of Pb form a band edge, spin–orbit coupling mixes them, which can brighten a weak or forbidden transition, though not one that parity forbids, and can shrink the spread between polarisations."]}, "run_times": {"this_property": ["HSE06 single point (8 atoms, 4×4×4 k-mesh, spin-polarised): 36 s on 16 vCPUs (Intel Xeon).", "r²SCAN+U single point with independent-particle optics (8 atoms, 432 k-points, 71 bands, k·p interpolation between the k-points, spin-polarised): 3.1 min on 4 vCPUs (Intel Xeon).", "r²SCAN+U single point with independent-particle optics (8 atoms, 432 k-points, 1 k-point for the optics, 17 empty bands, spin-polarised): 3.1 min on 4 vCPUs (Intel Xeon).", "Together these used 35 vCPU-minutes."]}}